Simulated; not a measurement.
{"formula": "CmIrH6", "space_group": "R-3m", "property": "band gap", "method": {"name": "HSE06, without phonons or spin–orbit coupling, but for the values that name the coupling", "program": "dft", "known_error": "We have no test on such magnets, and in our tests on four magnetic dioxides of actinides HSE06 missed the measured gap by 0.3 eV on average."}, "notes": ["Whether the gap is direct is judged in the zone of the magnetic cell, which is twice as large as the crystal's primitive cell and folds its bands.", "That is with the moments along c, and is only an estimate, since a magnet's band edges may be other states in the two methods.", "The remaining notes are on the crystal's structure and ground state.", "Nearly all the compounds of Cm from which the hull is built are copies of like elements' compounds, so a missing competing phase is likelier than usual.", "r²SCAN can choose the wrong magnetic order, or give one to a crystal that really has none."], "structure": {"cell": {"a": 4.536, "c": 11.808}, "sites": [["Cm", "3a", 0, 0, 0], ["Ir", "3b", 0, 0, 0.5], ["H", "18h", 0.1585, 0.8415, 0.244]], "relaxed_in": "r²SCAN", "starting_structure": "a guess, made by putting other elements into another crystal's structure, with its cell estimated from like compounds, by learned potentials and a fit to DFT's volumes"}, "values": {"band_gap_eV": 3.02, "gap_type": "indirect", "least_direct_gap_eV": 3.1, "band_gap_with_spin_orbit_eV": 2.8}, "ground_state": {"method": "r²SCAN", "program": "dft", "energy_above_hull_meV_per_atom": 0, "band_gap_eV": 2.25, "band_gap_with_spin_orbit_eV": 2.03, "magnetic_order": "antiferromagnetic"}, "notes_on_the_results": {"notes": ["The gap with spin–orbit coupling is HSE06's, less the 0.22 eV that the coupling takes from the gap in r²SCAN on this structure."]}, "run_times": {"this_property": ["HSE06 single point with band energies (16 atoms, 75 k-points, bands at 8 k-points, spin-polarised): 3.4 min on 16 vCPUs (AMD EPYC)."]}}